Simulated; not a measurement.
{"material": "amorphous SiO₂/largely crystalline HfO₂ with an oxide layer of 75% Sn and 25% Na", "family": "dipole layers between amorphous silica and largely crystalline hafnia", "design": {"dopant": "Na", "codopant": "Sn", "share": 75}, "added_cations_1e14_per_cm2": {"Na": 1.81, "Sn": 5.44}, "method": "Learned potentials made this structure. NEP89 quenched the two films, and PET-MAD relaxed them, and then, with every mass set to 25 u, melted the middle of the stack at 5000 K, held it at 3200 K for 4.5 ps, cooled it to 1400 K in 9 ps and then to 100 K, and relaxed it. r²SCAN at 500 eV (PAW, Γ point, dipole correction) then relaxed it for up to 12 steps, towards 0.12 eV/Å. Atoms tagged 0 stayed where the potentials put them, and those tagged 2 moved as one body. The undoped stacks' and crystalline oxides' values were calculated beforehand in the DFT code, with the same PAW files. A threshold shift is the vacuum step of a blank, which is the same stack with a layer of HfO₂, less this stack's.", "check_against_measurements": "This method missed its check: for six elements, differences between mean shifts were 0.32 V off, where 0.25 was allowed and predicting no change gives 0.44. That supports a large change's direction, and not its size. The other quantities are unchecked. No measured shift was compared for Na. No measured shift was compared for Sn.", "limits": "There is no silicon channel, gate metal or fixed charge, and the layer was put at the interface by hand. The potentials have no explicit long-range electrostatics. PET-MAD's energies favour large dipoles more than r²SCAN's do, so it probably exaggerates differences between layers. The slab's free faces can set its gap. The melt's height is fixed by an assumed volume for each oxide, which the added thickness mostly repeats.", "note": "This is one small glass. Its step scatters from glass to glass by 0.6 to 1.2 V, depending on the layer, so only the mean of many is a prediction. A state's shares are as the DFT code divides it among the atoms, and another division would give other shares.", "zero_of_the_shifts": "The blank only adds HfO₂ to HfO₂, which should shift nothing, yet its vacuum step lies 0.26 ± 0.05 V from that of the stack with no layer, for an unknown cause. So the zero of these shifts is unsure by about that much, and those from the blank were mostly more negative than the measured ones.", "threshold_shift_of_all_cells_V": {"mean": -0.454, "standard_error": 0.077, "cells": 123, "mean_from_the_stack_with_no_layer": -0.196}, "r2SCAN": {"vacuum_step_hafnia_less_silica_eV": -0.836, "slab_gap_eV": 2.975, "highest_filled_state_shares": {"O": 0.95, "Si": 0.0, "Hf": 0.04, "Sn": 0.01, "Na": 0.0}, "lowest_empty_state_shares": {"O": 0.58, "Si": 0.01, "Hf": 0.08, "Sn": 0.33, "Na": 0.01}, "threshold_shift_V": 0.04, "largest_force_left_eV_per_angstrom": 0.076, "dopants": {"Na": {"effective_coordination_number": 6.06, "oxygen_bond_angstrom": 2.571, "share_of_its_oxygens_on_Si": 0.46, "share_of_its_oxygens_on_Hf": 0.62}, "Sn": {"effective_coordination_number": 4.74, "oxygen_bond_angstrom": 2.017, "share_of_its_oxygens_on_Si": 0.08, "share_of_its_oxygens_on_Hf": 0.83}}, "Si_O_Si_bridges": 45, "oxygens_on_one_Si": 6, "O_O_bonds": 0}, "structure_from_the_learned_potentials": {"cell_angstrom": [10.5, 10.5, 29.0], "elements": "O Si O O Si O O O Si O O O Si Si O O Si O O Si Si Si O O O O O O O Si Si O O Si O Si Si O Si O O O O O O O Si O O Si O Si O Si O Si O O O Si O O O Si O O Si Si O O O O O O Hf O O Hf O Hf O Hf O O Hf O O O O O O Hf O O Hf Hf O O Hf O Hf O O O O O O Hf Hf Hf O Hf O Hf Hf O Hf O O O O Hf O O O Hf Hf O O Hf O O O Hf O O Hf O O O Hf O O O O Sn O O O O Na O O Sn Sn O Sn O O Sn Na O Sn O O", "tags": "111010011110011110000000011011011100110100001000111110100110100100001011222122221211212122112121111122112111112221121122112212211222121112221221111111111111111111111", "positions_angstrom": [[0.561, 8.632, 12.594], [9.964, 8.536, 13.81], [6.011, 6.215, 9.066], [5.727, 4.44, 7.322], [4.19, 7.453, 11.944], [9.86, 3.636, 5.923], [4.069, 10.345, 7.661], [7.717, 7.815, 10.556], [2.089, 1.261, 10.977], [6.77, 3.815, 9.636], [5.159, 6.312, 12.609], [3.89, 1.062, 5.319], [5.192, 7.603, 6.107], [6.161, 0.974, 10.982], [0.902, 4.803, 10.028], [3.21, 5.75, 9.088], [1.624, 6.07, 9.261], [2.062, 2.992, 5.671], [9.553, 6.292, 6.081], [6.739, 4.906, 8.48], [4.602, 10.347, 6.116], [10.162, 10.208, 6.549], [0.714, 2.523, 7.859], [4.682, 3.587, 5.235], [3.867, 2.398, 7.577], [8.475, 8.622, 13.017], [2.516, 10.356, 11.726], [0.279, 1.008, 5.751], [8.934, 2.305, 9.224], [8.511, 8.641, 9.338], [3.622, 2.554, 5.958], [1.354, 7.44, 10.127], [4.885, 1.035, 11.956], [8.072, 9.112, 11.547], [6.201, 0.14, 6.284], [4.479, 6.776, 8.95], [1.152, 7.393, 11.754], [0.615, 1.373, 10.287], [4.22, 1.172, 8.603], [3.086, 1.349, 9.711], [7.399, 4.626, 5.347], [4.439, 8.884, 5.409], [8.222, 4.952, 7.794], [5.248, 6.187, 5.312], [5.642, 1.11, 9.429], [1.017, 6.368, 7.788], [5.783, 4.693, 5.73], [9.318, 7.638, 8.416], [10.443, 6.275, 11.895], [10.434, 4.738, 11.355], [4.455, 8.903, 12.649], [3.874, 10.42, 12.629], [9.989, 9.82, 14.772], [8.778, 4.847, 6.247], [6.818, 10.076, 11.433], [7.301, 9.563, 6.786], [8.658, 9.953, 6.008], [2.274, 2.313, 12.17], [2.642, 6.993, 12.278], [10.303, 7.266, 7.172], [7.314, 2.078, 11.328], [10.142, 0.188, 8.103], [4.367, 7.405, 7.477], [8.042, 3.102, 10.309], [7.586, 9.566, 8.389], [0.325, 8.695, 6.518], [10.347, 1.604, 8.87], [0.586, 2.57, 6.243], [8.887, 4.33, 10.97], [6.732, 8.081, 6.384], [9.226, 9.617, 10.472], [4.375, 7.674, 10.32], [8.748, 9.548, 21.751], [5.248, 6.825, 21.95], [1.749, 8.299, 23.336], [2.179, 10.247, 17.775], [3.49, 1.903, 23.76], [10.495, 0.462, 22.23], [5.241, 4.295, 21.753], [10.495, 5.711, 22.237], [7.058, 5.271, 20.247], [5.25, 8.298, 23.34], [7.914, 9.022, 19.188], [4.342, 3.025, 19.297], [6.996, 0.461, 22.237], [3.317, 5.496, 20.023], [6.994, 1.9, 23.765], [6.594, 0.521, 20.007], [10.498, 9.594, 23.703], [1.746, 6.824, 21.948], [8.201, 8.074, 16.532], [8.841, 0.851, 18.677], [1.745, 1.575, 21.944], [10.046, 7.086, 14.465], [8.742, 3.047, 23.341], [2.404, 3.483, 19.778], [3.079, 7.5, 17.83], [0.762, 8.152, 19.475], [4.862, 5.03, 14.194], [5.67, 7.032, 18.884], [1.743, 3.047, 23.337], [7.001, 9.594, 23.713], [8.299, 6.329, 18.28], [4.991, 6.121, 15.713], [3.498, 7.155, 23.76], [3.717, 0.557, 14.116], [1.276, 2.266, 18.827], [5.318, 5.018, 19.397], [6.588, 6.561, 16.88], [1.72, 6.457, 18.711], [10.495, 1.9, 23.761], [3.496, 5.712, 22.235], [8.747, 6.825, 21.949], [0.791, 0.001, 16.171], [1.602, 3.165, 13.863], [8.745, 1.578, 21.948], [3.662, 9.07, 16.838], [4.518, 0.941, 16.883], [3.5, 9.597, 23.711], [10.499, 7.152, 23.764], [1.51, 1.893, 15.536], [9.442, 8.004, 18.359], [5.253, 9.545, 21.755], [5.246, 1.574, 21.951], [9.865, 1.58, 16.998], [8.749, 8.298, 23.338], [6.995, 5.71, 22.238], [0.1, 5.466, 20.031], [3.066, 4.389, 14.087], [3.495, 0.461, 22.234], [6.986, 4.343, 23.714], [1.752, 9.546, 21.75], [9.99, 9.769, 17.613], [5.242, 3.049, 23.339], [3.295, 0.626, 20.134], [10.385, 0.378, 20.119], [6.089, 8.756, 19.838], [8.737, 4.297, 21.756], [7.0, 7.151, 23.765], [1.743, 4.296, 21.754], [8.836, 4.65, 19.421], [10.488, 4.343, 23.711], [3.491, 4.346, 23.711], [8.521, 2.698, 19.228], [0.314, 6.803, 17.264], [9.724, 5.766, 15.917], [0.229, 3.824, 12.609], [9.566, 4.335, 17.474], [4.784, 9.569, 18.676], [0.468, 4.279, 15.323], [7.972, 6.262, 12.565], [1.971, 4.513, 18.037], [5.632, 8.573, 16.296], [1.588, 10.031, 19.617], [7.263, 9.735, 16.098], [7.782, 5.556, 15.5], [4.962, 1.091, 18.909], [6.142, 4.674, 17.707], [7.25, 0.718, 17.398], [5.175, 1.449, 15.07], [7.599, 3.266, 16.507], [5.718, 3.275, 14.708], [0.646, 3.132, 17.064], [6.765, 0.383, 14.592], [2.234, 9.267, 15.51]]}, "structure_after_r2SCAN": {"cell_angstrom": [10.5, 10.5, 29.0], "elements": "O Si O O Si O O O Si O O O Si Si O O Si O O Si Si Si O O O O O O O Si Si O O Si O Si Si O Si O O O O O O O Si O O Si O Si O Si O Si O O O Si O O O Si O O Si Si O O O O O O Hf O O Hf O Hf O Hf O O Hf O O O O O O Hf O O Hf Hf O O Hf O Hf O O O O O O Hf Hf Hf O Hf O Hf Hf O Hf O O O O Hf O O O Hf Hf O O Hf O O O Hf O O Hf O O O Hf O O O O Sn O O O O Na O O Sn Sn O Sn O O Sn Na O Sn O O", "tags": "111010011110011110000000011011011100110100001000111110100110100100001011222122221211212122112121111122112111112221121122112212211222121112221221111111111111111111111", "positions_angstrom": [[0.486, 8.729, 12.481], [9.908, 8.639, 13.708], [6.006, 6.208, 9.074], [5.727, 4.44, 7.322], [4.16, 7.513, 11.884], [9.86, 3.636, 5.923], [4.069, 10.345, 7.661], [7.68, 7.81, 10.524], [2.089, 1.291, 10.979], [6.744, 3.787, 9.607], [5.141, 6.36, 12.49], [3.89, 1.062, 5.319], [5.192, 7.603, 6.107], [6.139, 1.006, 10.978], [0.886, 4.834, 10.0], [3.21, 5.755, 9.103], [1.628, 6.093, 9.255], [2.062, 2.992, 5.671], [9.553, 6.292, 6.081], [6.739, 4.906, 8.48], [4.602, 10.347, 6.116], [10.162, 10.208, 6.549], [0.714, 2.523, 7.859], [4.682, 3.587, 5.235], [3.867, 2.398, 7.577], [8.388, 8.636, 12.977], [2.504, 10.416, 11.786], [0.279, 1.008, 5.751], [8.93, 2.301, 9.214], [8.501, 8.634, 9.33], [3.622, 2.554, 5.958], [1.339, 7.477, 10.088], [4.87, 1.091, 11.964], [7.996, 9.116, 11.504], [6.201, 0.14, 6.284], [4.479, 6.776, 8.95], [1.113, 7.459, 11.71], [0.612, 1.376, 10.286], [4.22, 1.172, 8.603], [3.077, 1.311, 9.705], [7.399, 4.626, 5.347], [4.439, 8.884, 5.409], [8.222, 4.952, 7.794], [5.248, 6.187, 5.312], [5.636, 1.146, 9.424], [1.017, 6.368, 7.788], [5.783, 4.693, 5.73], [9.318, 7.638, 8.416], [10.418, 6.323, 11.848], [10.381, 4.793, 11.291], [4.464, 8.937, 12.611], [3.886, 10.451, 12.649], [9.802, 9.959, 14.632], [8.778, 4.847, 6.247], [6.747, 10.075, 11.368], [7.301, 9.563, 6.786], [8.658, 9.953, 6.008], [2.29, 2.389, 12.129], [2.606, 7.088, 12.248], [10.303, 7.266, 7.172], [7.315, 2.086, 11.318], [10.142, 0.188, 8.103], [4.367, 7.405, 7.477], [8.03, 3.108, 10.286], [7.586, 9.566, 8.389], [0.325, 8.695, 6.518], [10.347, 1.604, 8.87], [0.586, 2.57, 6.243], [8.843, 4.387, 10.887], [6.732, 8.081, 6.384], [9.18, 9.625, 10.469], [4.35, 7.735, 10.268], [8.664, 9.861, 21.497], [5.165, 7.138, 21.696], [1.665, 8.612, 23.082], [2.133, 10.486, 17.518], [3.406, 2.217, 23.506], [10.411, 0.776, 21.976], [5.158, 4.609, 21.5], [10.411, 6.025, 21.983], [6.974, 5.563, 20.007], [5.167, 8.612, 23.087], [7.814, 9.243, 18.954], [4.276, 3.308, 19.092], [6.912, 0.774, 21.983], [3.237, 5.782, 19.78], [6.91, 2.214, 23.511], [6.525, 0.803, 19.704], [10.415, 9.908, 23.449], [1.662, 7.138, 21.694], [8.196, 8.224, 16.326], [8.668, 1.059, 18.469], [1.661, 1.888, 21.69], [10.096, 7.209, 14.361], [8.659, 3.361, 23.087], [2.351, 3.739, 19.579], [3.036, 7.719, 17.511], [0.766, 8.445, 19.237], [4.859, 5.151, 14.108], [5.592, 7.302, 18.626], [1.659, 3.36, 23.084], [6.918, 9.908, 23.46], [8.232, 6.532, 18.043], [4.926, 6.349, 15.546], [3.414, 7.468, 23.506], [3.825, 0.504, 14.18], [1.298, 2.462, 18.615], [5.246, 5.292, 19.158], [6.542, 6.817, 16.664], [1.689, 6.731, 18.483], [10.411, 2.213, 23.507], [3.412, 6.025, 21.981], [8.664, 7.139, 21.695], [0.687, 0.172, 15.985], [1.581, 3.313, 13.768], [8.661, 1.891, 21.694], [3.592, 9.294, 16.536], [4.45, 1.357, 16.706], [3.417, 9.91, 23.458], [10.416, 7.466, 23.51], [1.437, 2.025, 15.354], [9.388, 8.202, 18.199], [5.17, 9.859, 21.501], [5.162, 1.887, 21.697], [9.811, 1.779, 16.846], [8.666, 8.612, 23.084], [6.912, 6.024, 21.984], [-0.041, 5.808, 19.791], [3.076, 4.495, 14.002], [3.412, 0.774, 21.98], [6.902, 4.656, 23.461], [1.668, 9.859, 21.497], [9.89, 9.958, 17.424], [5.159, 3.362, 23.086], [3.22, 0.92, 19.888], [10.285, 0.665, 19.861], [5.973, 9.029, 19.571], [8.653, 4.611, 21.503], [6.916, 7.464, 23.512], [1.659, 4.609, 21.5], [8.728, 4.877, 19.212], [10.404, 4.656, 23.457], [3.408, 4.659, 23.458], [8.367, 2.918, 19.001], [0.24, 7.016, 17.093], [9.651, 5.929, 15.788], [0.158, 3.836, 12.511], [9.497, 4.514, 17.295], [4.674, 9.843, 18.406], [0.432, 4.46, 15.18], [7.912, 6.29, 12.645], [1.864, 4.745, 17.866], [5.642, 8.852, 16.059], [1.5, 10.362, 19.357], [7.379, 9.898, 15.754], [7.722, 5.757, 15.255], [4.854, 1.373, 18.673], [6.103, 4.91, 17.501], [7.233, 0.906, 17.025], [5.288, 1.597, 14.929], [7.554, 3.468, 16.34], [5.798, 3.426, 14.552], [0.587, 3.316, 16.899], [6.817, 0.543, 14.277], [2.049, 9.389, 15.297]]}, "run_times": ["melt and quench of 2 cells with the learned potential PET-MAD, 64 runs (165 atoms): 2,116 to 9,102 s each on 4 vCPUs (AMD EPYC, Intel Xeon).", "r²SCAN relaxation, 128 runs (165 atoms): 138 to 1,027 s each on 16 vCPUs (AMD EPYC, Intel Xeon).", "HSE06 single point, 4 runs (165 atoms): 750 to 912 s each on 16 vCPUs (Intel Xeon)."]}